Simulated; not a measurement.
{"formula": "MnInO3", "space_group": "P6_3/mmc", "property": "pair of antisites", "of": {"defect": "In and Mn on each other's sites", "charge": 0}, "method": {"name": "r²SCAN+U (U = 1.7 eV on Mn) supercell, relaxed in a fixed cell", "program": "dft", "known_error": "It wasn't checked against measurement; in our tests larger cells changed it by up to 0.52 eV, and may change it by more where the two atoms aren't neighbours or leave their sites."}, "notes": ["Only the neutral defect was calculated, though in a crystal with a gap a charged one may cost less.", "The remaining notes are on the crystal's structure and ground state.", "Another structure of this formula, one from the Materials Project in space group P6_3cm, lies 6 meV per atom below the crystal.", "A real form can lie above another if it is made at high pressure or temperature. DFT can also misrank two forms, as r²SCAN puts rutile above anatase, and hcp Co above bcc.", "In our tests on oxides, the gap in r²SCAN with a U missed measured ones by 0.5 eV on average, and was about as often too wide as too narrow.", "r²SCAN+U can choose the wrong magnetic order, or give one to a crystal that really has none."], "caution": "The crystal's structure or ground state is in some doubt; see the notes after the results.", "structure": {"cell": {"a": 3.403, "c": 11.599}, "sites": [["Mn", "2c", "1/3", "2/3", 0.25], ["In", "2a", 0, 0, 0], ["O", "2b", 0, 0, 0.25], ["O", "4f", "1/3", "2/3", 0.0852]], "relaxed_in": "r²SCAN+U (U = 1.7 eV on Mn)", "starting_structure": "a calculated one from the Materials Project"}, "values": {"energy_to_exchange_two_nearby_atoms_eV": null}, "ground_state": {"method": "r²SCAN+U", "program": "dft", "energy_above_hull_meV_per_atom": 7, "magnetic_order": "antiferromagnetic", "kind_of_order_is_decided_in_this_method": false}, "notes_on_the_results": {"notes": ["Its energy isn't settled. The crystal itself has a lower form, into which the defect lets it relax. With both atoms back on their own sites, the supercell of 120 atoms relaxes to 6 meV per atom under the crystal, or 0.76 eV in all. There O has moved furthest, by 0.29 Å, and to within 0.1 Å the space group is P6_3cm. In a supercell of 120 atoms that repeats every 11.7 Å, the calculation gave 1.04 eV for the exchange of In–Mn (3.51 Å). The swap is set against the supercell relaxed without it, which lies 0.76 eV under the undistorted crystal. A lone swap's energy in this crystal may be very different, so nothing here counts as a value. A learned potential (PET-OMat) finds the crystal itself ready to distort, as DFT does, so DFT started from the undistorted crystal. Other minima weren't looked for, and one may be lower.", "The remaining notes are on the crystal's structure and ground state.", "The magnetic order is undecided, since the states that were compared may fill their orbitals differently.", "In rougher runs, whose k-points may differ, another magnetic order lies only 1.0 meV per Mn below the one that is given, and has a gap in r²SCAN+U that is about 0.4 eV wider.", "In its magnetic order, a distortion strains the crystal by up to 0.6%, which is averaged out in the structure that is given."]}, "run_times": {"this_property": ["The learned potential PET-OMat, relaxations of a supercell with an antisite pair (120 atoms, 2 defect positions): 66 s on 16 vCPUs (AMD EPYC).", "r²SCAN+U relaxation in a fixed cell, 4 runs (120 atoms, 2×2×2 k-mesh, spin-polarised): from 2.1 min (4 steps) to 9.5 min (13 steps) on 16 vCPUs, summing to 19 min.", "r²SCAN+U single point, 6 runs (spin-polarised): from 17 s (20 atoms, 192 k-points) to 6.3 min (120 atoms, 32 k-points) on 16 vCPUs (AMD EPYC), summing to 22 min.", "r²SCAN+U single point (20 atoms, 48 k-points, spin-polarised): 21 s on 4 vCPUs (AMD EPYC).", "Together these used 11 vCPU-hours.", "Its runs, timed or not, include those on the perfect crystal."]}}